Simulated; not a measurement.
{"formula": "LaF3", "space_group": "P-3c1", "property": "electric field gradients and quadrupole couplings", "method": {"name": "r²SCAN", "program": "dft", "known_error": "In our tests on 74 crystals, 83 quadrupole couplings of various elements lay typically 10% from the measured ones, and within 25% four times in five, though small ones can be far off."}, "notes": ["The gradients are for atoms at rest. Vzz is the tensor's principal value of largest size. A coupling is the size of eQVzz/h, for the isotope's tabulated quadrupole moment Q (Stone, IAEA, INDC(NDS)-0833, 2021). A site's number counts its element's sites in the structure's order.", "The remaining notes are on the crystal's structure and ground state.", "The gap of a halide in r²SCAN is typically 25 to 35% too narrow, by our tests."], "caution": "Some of these results are doubtful; see the notes after them.", "structure": {"cell": {"a": 7.184, "c": 7.35}, "sites": [["La", "6f", 0.3419, 0, 0.25], ["F", "2a", 0, 0, 0.25], ["F", "4d", "1/3", "2/3", 0.1828], ["F", "12g", 0.0562, 0.3678, 0.9187]], "relaxed_in": "r²SCAN", "starting_structure": "a measured one from the Crystallography Open Database"}, "values": {"sites": {"La": {"Vzz_1e21_V_per_m2": -3.43, "asymmetry": 0.83, "Vzz_axis": "at 56° to its shortest bond (to F)", "isotope": "139La", "quadrupole_coupling_size_MHz": 17.1, "highest_NQR_line_MHz": 3.39}, "F1": {"Vzz_1e21_V_per_m2": -2.07, "asymmetry": 0.0}, "F2": {"Vzz_1e21_V_per_m2": -3.16, "asymmetry": 0.0}, "F3": {"Vzz_1e21_V_per_m2": -1.85, "asymmetry": 0.35}}}, "measured": ["The measured quadrupole coupling of its La atoms is 15.9 MHz, for ¹³⁹La, by nuclear magnetic resonance, on a powder (quoted by Sadoc et al., arXiv:1105.1645, 2011).", "The measured asymmetry of the field gradient of its La atoms is 0.82, by nuclear magnetic resonance, on a powder (quoted by Sadoc et al., arXiv:1105.1645, 2011)."], "ground_state": {"method": "r²SCAN", "program": "dft", "energy_above_hull_meV_per_atom": 0, "magnetic_order": "none"}, "notes_on_the_results": {"notes": ["Where the asymmetry is near 1, Vzz's sign and axis say little."]}, "run_times": {"this_property": ["r²SCAN single point with electric field gradients (24 atoms, 135 k-points): 20 s on 4 vCPUs (Intel Xeon)."]}}